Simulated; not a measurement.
{"formula": "Cs3AlH6", "space_group": "Fm-3m", "property": "band gap", "method": {"name": "HSE06, without phonons or spin–orbit coupling, but for the values that name the coupling", "program": "dft", "known_error": "In our tests on 150 semiconductors to which it gave 1 to 4 eV, HSE06 missed the measured gap by 0.3 eV on average, and was up to about 1 eV too narrow in ionic ones."}, "notes": ["HSE06's band edges were sought on its k-mesh, at points where the ground state's bands lie at or near their edges, and where its own levels pointed to a narrower gap. So a place that symmetry doesn't fix is usually taken from those bands, and is only rough.", "Coordinates of k are in the reciprocal axes of the conventional cell."], "caution": "The crystal's structure or ground state is in some doubt; see the notes after the results.", "values": {"band_gap_eV": 3.43, "gap_type": "indirect", "valence_top_at": "near k = (0.57, 0.57, 0)", "conduction_bottom_at": "X", "least_direct_gap_eV": 3.93, "least_direct_gap_at": "X", "band_gap_with_spin_orbit_eV": 3.41}, "structure": {"cell": {"a": 9.201}, "sites": [["Cs", "4a", 0, 0, 0], ["Cs", "8c", 0.25, 0.25, 0.25], ["Al", "4b", 0.5, 0.5, 0.5], ["H", "24e", 0.3075, 0, 0]], "relaxed_in": "r²SCAN", "starting_structure": "a calculated one from the Alexandria database"}, "ground_state": {"method": "r²SCAN", "program": "dft", "energy_above_hull_meV_per_atom": 9, "band_gap_eV": 2.9, "magnetic_order": "none"}, "notes_on_the_results": {"notes": ["The gap with spin–orbit coupling is HSE06's, less the 0.02 eV that the coupling takes from the gap in r²SCAN on this structure.", "The remaining notes are on the crystal's structure and ground state.", "Learned potentials relaxed some other structures of this formula and put them higher, and DFT didn't calculate them, so one may still be lower."]}, "run_times": {"this_property": ["HSE06 single point with band energies (10 atoms, 4×4×4 k-mesh, bands at 1 k-point): 12 s on 16 vCPUs (Intel Xeon).", "r²SCAN+SOC single point with band energies (10 atoms, 4×4×4 k-mesh, with a search for the band edges over many further k-points): 9 s on 16 vCPUs (Intel Xeon).", "Together these used 5.6 vCPU-minutes.", "Of these, the runs added for a study of the band edges with spin–orbit coupling (methods run: r²SCAN+SOC) used 2.4 vCPU-minutes.", "A calculation may also rest on runs that weren't added for it."]}}